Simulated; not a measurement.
{"material": "amorphous SiO₂/largely crystalline HfO₂ with an oxide layer of 75% Lu and 25% Sn", "family": "dipole layers between amorphous silica and largely crystalline hafnia", "design": {"dopant": "Sn", "codopant": "Lu", "share": 75}, "added_cations_1e14_per_cm2": {"Lu": 5.44, "Sn": 1.81}, "method": "Learned potentials made this structure. NEP89 quenched the two films, and PET-MAD relaxed them, and then, with every mass set to 25 u, melted the middle of the stack at 5000 K, held it at 3200 K for 4.5 ps, cooled it to 1400 K in 9 ps and then to 100 K, and relaxed it. r²SCAN at 500 eV (PAW, Γ point, dipole correction) then relaxed it for up to 12 steps, towards 0.12 eV/Å. Atoms tagged 0 stayed where the potentials put them, and those tagged 2 moved as one body. The undoped stacks' and crystalline oxides' values were calculated beforehand in the DFT code, with the same PAW files. A threshold shift is the vacuum step of a blank, which is the same stack with a layer of HfO₂, less this stack's.", "check_against_measurements": "This method missed its check: for six elements, differences between mean shifts were 0.32 V off, where 0.25 was allowed and predicting no change gives 0.44. That supports a large change's direction, and not its size. The other quantities are unchecked. No measured shift was compared for Lu. No measured shift was compared for Sn.", "limits": "There is no silicon channel, gate metal or fixed charge, and the layer was put at the interface by hand. The potentials have no explicit long-range electrostatics. PET-MAD's energies favour large dipoles more than r²SCAN's do, so it probably exaggerates differences between layers. The slab's free faces can set its gap. The melt's height is fixed by an assumed volume for each oxide, which the added thickness mostly repeats.", "note": "This is one small glass. Its step scatters from glass to glass by 0.6 to 1.2 V, depending on the layer, so only the mean of many is a prediction. A state's shares are as the DFT code divides it among the atoms, and another division would give other shares.", "zero_of_the_shifts": "The blank only adds HfO₂ to HfO₂, which should shift nothing, yet its vacuum step lies 0.26 ± 0.05 V from that of the stack with no layer, for an unknown cause. So the zero of these shifts is unsure by about that much, and those from the blank were mostly more negative than the measured ones.", "threshold_shift_of_all_cells_V": {"mean": -0.332, "standard_error": 0.072, "cells": 120, "mean_from_the_stack_with_no_layer": -0.061}, "r2SCAN": {"vacuum_step_hafnia_less_silica_eV": -2.21, "slab_gap_eV": 3.306, "highest_filled_state_shares": {"Si": 0.01, "O": 0.88, "Hf": 0.02, "Lu": 0.1, "Sn": 0.0}, "lowest_empty_state_shares": {"Si": 0.01, "O": 0.49, "Hf": 0.31, "Lu": 0.03, "Sn": 0.16}, "threshold_shift_V": 0.415, "largest_force_left_eV_per_angstrom": 0.244, "dopants": {"Lu": {"effective_coordination_number": 5.25, "oxygen_bond_angstrom": 2.204, "share_of_its_oxygens_on_Si": 0.38, "share_of_its_oxygens_on_Hf": 0.62}, "Sn": {"effective_coordination_number": 5.33, "oxygen_bond_angstrom": 2.046, "share_of_its_oxygens_on_Si": 0.45, "share_of_its_oxygens_on_Hf": 0.45}}, "Si_O_Si_bridges": 42, "oxygens_on_one_Si": 12, "O_O_bonds": 0}, "structure_from_the_learned_potentials": {"cell_angstrom": [10.5, 10.5, 29.0], "elements": "Si O O Si O O Si O O O O O O O O O O O Si Si O Si O O O O Si Si O O Si O O Si Si O Si O Si Si O O O O Si Si O O O O O O O Si Si O O O Si Si Si O O Si O O O Si O O O Si O O O O Hf O O O O Hf O O O O Hf O O O O O O Hf O Hf O O Hf O O O O Hf Hf Hf Hf Hf O Hf Hf Hf Hf O Hf Hf Hf O Hf O O O O Hf O Hf O O O O O O O O O O Hf O O Hf O Hf O O Lu O O Lu O Lu O Lu Lu O O O Sn O O O O Sn O Lu O", "tags": "001001101000110110010000100110111011001001111000011011011100100101110101111211211112112222121222212212221121211121221122111221112212122211222112111111111111111111111", "positions_angstrom": [[9.808, 4.388, 6.105], [6.827, 3.411, 7.899], [9.238, 6.944, 12.041], [0.954, 9.727, 6.553], [6.502, 7.398, 5.557], [4.925, 6.711, 9.962], [2.945, 4.499, 9.354], [2.878, 5.903, 8.461], [8.304, 7.877, 9.89], [0.759, 0.532, 5.567], [5.803, 4.938, 6.109], [9.678, 7.114, 7.561], [3.937, 4.24, 14.742], [3.598, 1.325, 11.711], [9.866, 4.404, 7.72], [2.979, 8.306, 9.322], [1.202, 1.708, 10.563], [4.779, 7.23, 7.394], [6.358, 0.833, 6.541], [10.102, 1.67, 10.641], [8.28, 4.0, 5.711], [10.03, 7.358, 5.998], [0.396, 3.266, 5.613], [7.738, 0.859, 7.44], [6.538, 4.307, 10.42], [0.888, 8.255, 5.872], [6.811, 3.658, 6.303], [8.049, 7.919, 11.509], [1.901, 9.851, 11.123], [4.859, 0.7, 7.257], [0.011, 4.238, 9.173], [2.947, 4.606, 10.949], [5.404, 3.025, 12.382], [3.263, 0.778, 7.691], [5.826, 3.388, 9.212], [0.956, 3.245, 14.187], [3.914, 7.117, 8.737], [10.159, 9.804, 7.575], [5.163, 1.658, 11.514], [6.037, 6.415, 6.752], [4.265, 3.652, 8.718], [0.407, 5.094, 12.455], [5.72, 1.943, 9.996], [1.539, 3.806, 8.908], [4.97, 7.072, 11.552], [0.844, 1.93, 6.418], [7.196, 6.24, 7.911], [6.655, 10.052, 5.56], [10.175, 5.834, 5.431], [9.719, 3.168, 10.13], [10.328, 5.672, 9.934], [2.39, 1.992, 6.981], [1.338, 7.332, 11.315], [2.484, 0.784, 10.68], [7.415, 8.677, 5.954], [8.263, 9.222, 12.543], [7.987, 2.807, 12.277], [3.25, 0.79, 9.277], [9.21, 0.554, 8.087], [8.287, 7.394, 8.329], [8.387, 1.212, 16.046], [6.299, 2.237, 5.696], [8.869, 8.301, 5.31], [2.495, 8.385, 10.885], [10.222, 1.77, 7.617], [6.52, 7.507, 11.834], [6.08, 0.454, 12.086], [6.761, 3.857, 11.992], [7.6, 8.695, 7.596], [9.225, 0.618, 9.712], [2.43, 9.941, 7.221], [0.102, 6.27, 11.414], [6.443, 2.754, 19.75], [9.667, 0.18, 19.873], [6.294, 5.433, 20.029], [6.328, 8.979, 23.679], [6.191, 4.22, 18.255], [2.848, 7.955, 19.761], [2.83, 8.982, 23.681], [10.134, 2.663, 19.444], [9.81, 7.935, 19.459], [8.12, 6.674, 19.572], [1.25, 3.287, 17.15], [4.574, 6.576, 21.677], [0.926, 5.717, 17.881], [4.867, 2.703, 17.807], [4.573, 2.579, 23.253], [9.826, 6.54, 23.638], [1.076, 9.301, 21.868], [2.826, 3.727, 23.69], [7.812, 7.657, 17.775], [6.324, 1.286, 23.624], [2.893, 0.109, 20.016], [2.827, 10.416, 22.147], [1.068, 1.331, 21.668], [6.328, 10.417, 22.151], [4.572, 1.326, 21.667], [9.646, 5.419, 15.447], [9.828, 10.421, 22.154], [9.828, 8.984, 23.685], [10.079, 5.388, 20.067], [4.577, 9.299, 21.862], [8.077, 1.33, 21.671], [4.578, 7.833, 23.257], [1.057, 1.148, 19.598], [8.181, 1.689, 19.534], [1.074, 2.579, 23.258], [0.746, 6.618, 16.036], [6.321, 3.727, 23.68], [1.078, 4.078, 19.062], [1.058, 6.956, 19.542], [8.03, 6.101, 16.414], [8.079, 7.833, 23.258], [6.347, 7.919, 19.79], [6.324, 5.167, 22.157], [2.825, 5.168, 22.163], [4.601, 6.741, 19.504], [9.713, 8.004, 15.865], [1.077, 7.835, 23.263], [9.824, 1.288, 23.628], [6.591, 4.723, 16.243], [2.52, 2.592, 19.417], [7.614, 9.963, 16.819], [9.826, 5.17, 22.164], [8.08, 6.579, 21.676], [2.947, 9.346, 18.305], [9.036, 2.559, 15.296], [6.545, 0.226, 19.773], [8.077, 4.053, 21.871], [8.08, 9.302, 21.865], [2.508, 5.347, 20.008], [2.827, 6.54, 23.634], [7.643, 0.556, 14.624], [2.822, 1.285, 23.619], [1.076, 4.054, 21.876], [6.33, 6.537, 23.628], [0.722, 2.015, 15.699], [1.254, 0.061, 17.982], [4.572, 4.05, 21.865], [8.074, 2.581, 23.258], [9.824, 3.73, 23.69], [4.645, 1.567, 19.444], [4.612, 8.118, 17.88], [1.072, 6.582, 21.68], [9.483, 4.02, 13.744], [9.847, 0.399, 16.137], [4.532, 5.996, 12.663], [5.595, 5.504, 14.429], [7.179, 4.93, 13.123], [2.538, 4.767, 13.122], [1.393, 8.11, 17.532], [9.914, 9.286, 17.677], [3.38, 3.196, 16.415], [4.582, 5.354, 18.103], [6.919, 7.191, 15.093], [3.86, 8.259, 11.753], [6.3, 9.266, 18.239], [1.947, 6.276, 14.638], [7.954, 1.83, 17.54], [2.561, 1.451, 15.69], [4.602, 0.089, 18.075], [7.932, 0.792, 12.618], [9.82, 1.144, 12.155], [8.082, 8.894, 14.846], [8.111, 5.137, 18.246]]}, "structure_after_r2SCAN": {"cell_angstrom": [10.5, 10.5, 29.0], "elements": "Si O O Si O O Si O O O O O O O O O O O Si Si O Si O O O O Si Si O O Si O O Si Si O Si O Si Si O O O O Si Si O O O O O O O Si Si O O O Si Si Si O O Si O O O Si O O O Si O O O O Hf O O O O Hf O O O O Hf O O O O O O Hf O Hf O O Hf O O O O Hf Hf Hf Hf Hf O Hf Hf Hf Hf O Hf Hf Hf O Hf O O O O Hf O Hf O O O O O O O O O O Hf O O Hf O Hf O O Lu O O Lu O Lu O Lu Lu O O O Sn O O O O Sn O Lu O", "tags": "001001101000110110010000100110111011001001111000011011011100100101110101111211211112112222121222212212221121211121221122111221112212122211222112111111111111111111111", "positions_angstrom": [[9.808, 4.388, 6.105], [6.827, 3.411, 7.899], [9.324, 6.872, 12.019], [0.954, 9.727, 6.553], [6.502, 7.398, 5.557], [4.971, 6.679, 9.907], [2.958, 4.484, 9.282], [2.878, 5.903, 8.461], [8.386, 7.86, 9.865], [0.759, 0.532, 5.567], [5.803, 4.938, 6.109], [9.678, 7.114, 7.561], [4.116, 3.997, 14.661], [3.6, 1.415, 11.683], [9.866, 4.404, 7.72], [3.042, 8.328, 9.354], [1.209, 1.594, 10.416], [4.779, 7.23, 7.394], [6.358, 0.833, 6.541], [10.131, 1.651, 10.594], [8.28, 4.0, 5.711], [10.03, 7.358, 5.998], [0.396, 3.266, 5.613], [7.738, 0.859, 7.44], [6.545, 4.305, 10.377], [0.888, 8.255, 5.872], [6.811, 3.658, 6.303], [8.136, 7.837, 11.462], [2.06, 9.849, 11.246], [4.859, 0.7, 7.257], [0.046, 4.259, 9.155], [3.037, 4.588, 10.849], [5.423, 3.015, 12.347], [3.263, 0.778, 7.691], [5.824, 3.381, 9.198], [1.334, 2.875, 13.566], [3.914, 7.117, 8.737], [10.159, 9.804, 7.575], [5.186, 1.646, 11.488], [6.037, 6.415, 6.752], [4.265, 3.652, 8.718], [0.657, 5.078, 12.318], [5.73, 1.93, 9.968], [1.552, 3.784, 8.868], [5.074, 6.969, 11.5], [0.844, 1.93, 6.418], [7.196, 6.24, 7.911], [6.655, 10.052, 5.56], [10.175, 5.834, 5.431], [9.805, 3.201, 10.194], [10.389, 5.698, 9.888], [2.39, 1.992, 6.981], [1.366, 7.4, 11.264], [2.537, 0.766, 10.667], [7.415, 8.677, 5.954], [8.397, 9.182, 12.396], [7.944, 2.663, 12.081], [3.311, 0.735, 9.276], [9.21, 0.554, 8.087], [8.287, 7.394, 8.329], [8.88, 1.111, 15.628], [6.299, 2.237, 5.696], [8.869, 8.301, 5.31], [2.598, 8.374, 10.928], [10.222, 1.77, 7.617], [6.604, 7.471, 11.775], [6.063, 0.409, 12.06], [6.787, 3.827, 11.933], [7.6, 8.695, 7.596], [9.188, 0.633, 9.714], [2.43, 9.941, 7.221], [0.22, 6.273, 11.368], [6.99, 2.008, 19.312], [10.217, -0.512, 19.318], [6.828, 4.668, 19.45], [6.852, 8.269, 23.121], [6.792, 3.412, 17.711], [3.383, 7.294, 19.261], [3.354, 8.271, 23.123], [10.57, 1.968, 18.902], [10.288, 7.259, 18.949], [8.654, 5.904, 19.022], [1.584, 2.764, 16.576], [5.098, 5.866, 21.119], [1.368, 5.14, 17.363], [5.459, 1.877, 17.299], [5.097, 1.868, 22.695], [10.35, 5.83, 23.08], [1.6, 8.59, 21.31], [3.35, 3.017, 23.132], [8.275, 6.904, 17.311], [6.848, 0.575, 23.066], [3.438, -0.522, 19.454], [3.351, 9.706, 21.59], [1.593, 0.62, 21.11], [6.852, 9.706, 21.593], [5.096, 0.615, 21.109], [10.076, 5.035, 14.902], [10.352, 9.71, 21.596], [10.352, 8.273, 23.128], [10.537, 4.717, 19.529], [5.101, 8.588, 21.304], [8.601, 0.619, 21.114], [5.102, 7.122, 22.7], [1.618, 0.532, 19.032], [8.685, 0.932, 18.998], [1.598, 1.868, 22.7], [1.12, 6.21, 15.587], [6.845, 3.017, 23.123], [1.435, 3.46, 18.482], [1.565, 6.335, 19.021], [8.399, 5.487, 15.852], [8.603, 7.122, 22.7], [6.789, 7.142, 19.327], [6.849, 4.457, 21.599], [3.349, 4.457, 21.605], [5.043, 5.91, 18.939], [10.218, 7.707, 15.404], [1.601, 7.124, 22.705], [10.348, 0.578, 23.07], [6.938, 4.176, 15.746], [2.928, 2.015, 18.716], [8.218, 9.367, 16.786], [10.35, 4.46, 21.606], [8.604, 5.868, 21.118], [3.471, 8.642, 17.793], [9.503, 2.361, 14.855], [7.012, -0.517, 19.321], [8.601, 3.342, 21.313], [8.604, 8.591, 21.307], [3.006, 4.694, 19.437], [3.351, 5.829, 23.076], [7.897, 0.344, 14.518], [3.346, 0.575, 23.061], [1.6, 3.344, 21.318], [6.854, 5.826, 23.07], [1.225, 1.584, 15.043], [1.83, -0.564, 17.434], [5.096, 3.339, 21.308], [8.599, 1.871, 22.7], [10.348, 3.019, 23.132], [5.29, 0.76, 18.911], [5.083, 7.267, 17.315], [1.596, 5.871, 21.122], [9.825, 3.636, 13.177], [10.226, 0.158, 15.794], [4.763, 5.792, 12.533], [5.651, 5.405, 14.407], [7.314, 4.849, 13.04], [2.801, 4.471, 12.934], [1.858, 7.503, 17.132], [10.418, 8.782, 17.297], [3.828, 2.714, 16.225], [5.045, 4.447, 17.608], [7.261, 6.924, 14.904], [3.941, 8.115, 11.796], [6.79, 8.422, 17.797], [2.445, 6.149, 14.291], [8.256, 1.584, 17.062], [3.049, 1.082, 15.158], [5.189, -0.741, 17.548], [7.946, 0.68, 12.512], [9.87, 1.196, 12.14], [8.458, 8.612, 14.686], [8.661, 4.425, 17.634]]}, "run_times": ["melt and quench of 2 cells with the learned potential PET-MAD, 64 runs (165 atoms): 3,863 to 7,156 s each on 4 vCPUs (AMD EPYC).", "r²SCAN relaxation, 128 runs (165 atoms): 141 to 1,082 s each on 16 vCPUs (AMD EPYC, Intel Xeon).", "HSE06 single point, 4 runs (165 atoms): 471 to 678 s each on 16 vCPUs (AMD EPYC)."]}